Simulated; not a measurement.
{"formula": "Na2FeAlSi4O12", "space_group": "C2", "property": "magnetic ordering temperature, exchange couplings and magnons", "method": {"name": "r²SCAN+U (U = 2.5 eV on Fe) fit to collinear orders' energies, with a classical Monte Carlo", "program": "The DFT code and UppASD 6.0.2", "known_error": "On oxides and fluorides with a U it was mostly too low, and came within a quarter of the measured ordering temperature for 7 of 9 in our first test but only 1 of 11 in a second, where it gave 0.1 to 2 times the measured one, and it was far too high for a ferromagnetic iodide."}, "notes": ["The couplings are from the energies of collinear orders, with the relaxed crystal held. 10 runs were made, in cells of up to 40 atoms. The k-meshes have 24 to 30 points.", "They are fitted to E = −Σ J e·e over pairs of unit vectors, so a positive J favours parallel spins. There are 5 couplings, out to 9.4 Å, which take in those of longer bonds. The fit has no separate term for one bond within that reach, at 9.21 Å, so its coupling is either missing or taken in by others. They have as many terms as there are energies, so nothing tests the fit.", "The magnons are from linear spin-wave theory without anisotropy.", "The Curie–Weiss temperature is much rougher than an ordering temperature, and can have the wrong sign where couplings compete.", "A coupling's neighbours are the number of such pairs that an atom of its first site has, on average.", "With the same couplings, quantum spins S would have mean-field and Curie–Weiss temperatures (S + 1)/S times as large as these classical ones.", "With a U the couplings and magnons may still be too strong. Classical spins order too low, which can hide that in the temperature.", "The remaining notes are on the crystal's structure and ground state.", "In our tests on oxides, the gap in r²SCAN with a U missed measured ones by 0.5 eV on average, and was about as often too wide as too narrow.", "r²SCAN+U can choose the wrong magnetic order, or give one to a crystal that really has none."], "caution": "Some of these results are doubtful; see the notes after them.", "values": {"neel_temperature_K": 7.6, "mean_field_temperature_K": 14, "curie_weiss_temperature_K": -14, "model_keeps_the_order": true, "magnon_bandwidth_meV": 1.5, "fastest_magnon_speed_km_per_s": 1.1, "slowest_magnon_speed_km_per_s": 0.12, "mean_spins_with_what_they_induce_μB": {"Fe": 5.0}, "chief_couplings": [{"pair": "Fe–Fe", "distance_Å": 5.27, "neighbours": 2, "spins": "opposed", "J_meV": -0.04}, {"pair": "Fe–Fe", "distance_Å": 6.45, "neighbours": 4, "spins": "opposed", "J_meV": -0.91}, {"pair": "Fe–Fe", "distance_Å": 7.36, "neighbours": 4, "spins": "parallel", "J_meV": -0.01}, {"pair": "Fe–Fe", "distance_Å": 8.68, "neighbours": 2, "spins": "parallel", "J_meV": 0.0}, {"pair": "Fe–Fe", "distance_Å": 9.4, "neighbours": 2, "spins": "opposed", "J_meV": 0.0}]}, "structure": {"cell": {"a": 9.547, "b": 8.676, "c": 5.275, "beta": 107.69}, "sites": [["Na", "2a", 0, 0, 0], ["Na", "2b", 0, 0.5987, 0.5], ["Fe", "2a", 0, 0.3961, 0], ["Al", "2b", 0, 0.2011, 0.5], ["Si", "4c", 0.2077, 0.891, 0.5142], ["Si", "4c", 0.211, 0.7084, 0.0212], ["O", "4c", 0.11, 0.2179, 0.8687], ["O", "4c", 0.1133, 0.3734, 0.3969], ["O", "4c", 0.136, 0.0584, 0.4504], ["O", "4c", 0.1442, 0.5392, 0.952], ["O", "4c", 0.1436, 0.7904, 0.2378], ["O", "4c", 0.1507, 0.8061, 0.7422]], "relaxed_in": "r²SCAN+U (U = 2.5 eV on Fe)", "starting_structure": "a calculated one from the Materials Project"}, "ground_state": {"method": "r²SCAN+U", "program": "dft", "energy_above_hull_meV_per_atom": 1, "magnetic_order": "antiferromagnetic"}, "notes_on_the_results": {"notes": ["All of one atom's couplings add up to: Fe +3.66 meV. In such a sum each counts as positive where it favours this order. In the model, parallel spins lie 3.7 meV per spin above this order, with the structure held.", "In the model this order is stable against every small turn, so no spiral, canting or other order lies lower.", "In one direction its order has next to no stiffness, since its layers or chains are hardly coupled or since couplings cancel, and a lone layer or chain of such spins never quite orders. So the Monte Carlo's figure is only an estimate: the temperature at which the order spreads across the finite sample that was simulated, or across one of its layers. Whether and where the real crystal orders would depend on its anisotropy and on quantum fluctuations, which are left out."]}, "run_times": {"this_property": ["r²SCAN+U single point, 10 runs (40 atoms, spin-polarised): from 9 s (3×3×3 k-mesh) to 32 s (24 k-points) on 16 vCPUs, summing to 3.2 min.", "UppASD, classical Heisenberg Monte Carlo temperature scan with the model's ground state and spin waves (2 spins and 14 couplings per cell, supercells of some thousands of spins): 21 s on 16 vCPUs (AMD EPYC).", "Together these used 57 vCPU-minutes."]}}